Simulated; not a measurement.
{"material": "amorphous Ge₂₈As₂₇Se₂₅Te₂₀", "family": "selector and phase-change alloys", "design": {"base": "Se", "second": "As", "second_percent": 27, "third": "Te", "third_percent": 20, "fourth": "Ge", "fourth_percent": 28}, "nominal_atomic_percent": {"As": 27.0, "Ge": 28.0, "Se": 25.0, "Te": 20.0}, "method": "A learned potential (a NEP) cooled 6 melts of about 100 atoms (starting temperature 1200 K) at 0.7 K/ps, under 0.3 GPa, and another, PET-MAD, annealed them. r²SCAN+rVV10 then relaxed each glass's atoms and volume at 0 K. The melts were cooled under a load, which was chosen to bring six trial glasses near their measured densities. So fast a quench leaves more disorder than a real glass has, and the composition may really crystallise or unmix. VASP then calculated the cells in r²SCAN+rVV10 at one k-point, without spin. A cell counts as relaxed if no force is over 0.15 eV/Å. A learned potential proposes how the ions follow a strain or a field, and directions in which it slides are pinned. That can leave one cell's modulus a fifth too high. The moduli are Voigt's averages, an upper bound. Neighbours are counted within 0.4 Å of the sum of their covalent radii but not across four-membered rings, and their means are over the atoms. The mean bond length averages each kind of bond's median. The formation energy is from the elements' crystals and molecules, whose runs had their own cutoff and k-meshes, with no correction. The electrons' responses are plain r²SCAN's. The spectrum is of independent electrons on a finer mesh, with the empty bands raised by HSE06's shift. Tauc's line is fitted where α is 100,000 to 400,000 per cm. The index is at 1550 nm, from that spectrum alone. The index leaves out the defects' absorption, below the Tauc gap or under 0.25 eV in r²SCAN. A nearly gapless cell's index can be a fifth from the others'.", "check_against_measurements": {"summary": "Against measurements on chalcogenide films and glasses, this method's mean error, and its root-mean-square error in a change, were: density 3% low and 4% (32 cases, and 1 with no value); Young's modulus 14% low and 20% (32 cases); index 7% high and 11% (18 cases); dielectric constant κ 4% high and 24% (8 cases, and 2 with no value); Tauc gap 22% low and 29% (27 cases). Over amorphous materials of all sorts, they were 1% high and 2% for 50 bond lengths, and 1% high and 13% for 53 coordination numbers. Between like materials the Tauc gap did no better than predicting no change. There were too few cases to judge dielectric constant κ. No formation energy or thermal conductivity was compared.", "properties": {"density": {"bar": "met", "least_change_taken_as_resolved": "10%"}, "Young's modulus": {"bar": "missed, with an error in a change of 20%, against a bar of 13% and 44% for predicting no change", "least_change_taken_as_resolved": "22%"}, "refractive index": {"bar": "missed, with an error in a change of 11%, against a bar of 3.5% and 22% for predicting no change", "least_change_taken_as_resolved": "13%"}, "mean bond length": {"bar": "missed, with an error in a change of 2.7% among films, against a bar of 2% and 22% for predicting no change", "least_change_taken_as_resolved": "4%"}, "mean coordination number": {"bar": "missed, with an error in a change of 13% (15% among films), against a bar of 10% and 69% for predicting no change", "least_change_taken_as_resolved": "17%"}}, "failed": {"Tauc gap, between like materials": "an error in a change of 29%, against a bar of 9% and 24% for predicting no change"}}, "remarks": ["Tauc's line is fitted to the cells' mean r²SCAN spectrum of independent electrons, raised by that much, where α is 100,000 to 400,000 cm⁻¹."], "density_g_per_cm3": {"mean": 4.905, "standard_error": 0.018, "cells": 6}, "youngs_modulus_gpa": {"mean": 24.644, "standard_error": 0.955, "cells": 6}, "refractive_index": {"mean": 3.593, "standard_error": 0.052, "cells": 4}, "static_dielectric_constant": {"mean": 16.577, "standard_error": 0.429, "cells": 4}, "tauc_gap_ev": {"mean": 0.864, "standard_error": 0.068, "cells": 4}, "mean_coordination": {"mean": 2.813, "standard_error": 0.01, "cells": 6}, "mean_bond_length_angstrom": {"mean": 2.507, "standard_error": 0.002, "cells": 6}, "formation_energy_ev_per_atom": {"mean": -0.021, "standard_error": 0.002, "cells": 6}, "reuss_lower_bound_on_youngs_modulus_gpa": 22.908, "neighbours": {"As": {"As": {"number": 1.407, "median_distance_angstrom": 2.495}, "Ge": {"number": 0.815, "median_distance_angstrom": 2.488}, "Se": {"number": 0.327, "median_distance_angstrom": 2.416}, "Te": {"number": 0.469, "median_distance_angstrom": 2.638}}, "Ge": {"As": {"number": 0.786, "median_distance_angstrom": 2.488}, "Ge": {"number": 0.381, "median_distance_angstrom": 2.498}, "Se": {"number": 1.536, "median_distance_angstrom": 2.408}, "Te": {"number": 1.042, "median_distance_angstrom": 2.64}}, "Se": {"As": {"number": 0.353, "median_distance_angstrom": 2.416}, "Ge": {"number": 1.72, "median_distance_angstrom": 2.408}}, "Te": {"As": {"number": 0.633, "median_distance_angstrom": 2.638}, "Ge": {"number": 1.458, "median_distance_angstrom": 2.64}, "Te": {"number": 0.05, "median_distance_angstrom": 2.848}}}, "spectrum": {"note": "Near and below the gap it includes the defect states that so fast a quench leaves.", "photon_energy_ev": [0.4, 0.9, 1.4, 1.9, 2.4, 2.9, 3.4, 3.9], "epsilon_2": [0.0, 0.767, 3.877, 6.672, 9.17, 10.584, 11.513, 12.031]}, "notes_on_the_results": {"remarks": ["HSE06's highest filled and lowest empty levels at Γ, which may be a defect's, lie 0.94, 1.05, 1.05, 0.71 eV apart in the cells. It puts the six levels on each side of the gap 0.37 eV further apart, on average, than r²SCAN does.", "The cells' own indices are 3.542, 3.487, 3.614, 3.726, and those cells' mean density is 4.909 g/cm³."]}, "run_times": ["melt and quench on a learned NEP in LAMMPS, and an anneal on PET-MAD-S 1.6, 6 runs (96 to 104 atoms): 1,155 to 1,262 s each on 4 vCPUs (AMD EPYC).", "r²SCAN+rVV10 relaxation in VASP, 6 runs (96 to 104 atoms): 306 to 1,061 s each on 16 vCPUs (AMD EPYC, Intel Xeon).", "r²SCAN response to a field in VASP, 4 runs (96 to 104 atoms): 1,879 to 3,099 s each on 16 vCPUs (AMD EPYC).", "r²SCAN+rVV10 force constants in VASP, 4 runs (96 to 104 atoms): 573 to 653 s each on 16 vCPUs (AMD EPYC).", "r²SCAN+rVV10 elastic constants in VASP, 6 runs (96 to 104 atoms): 694 to 1,499 s each on 16 vCPUs (AMD EPYC, Intel Xeon).", "HSE06 levels in VASP, 4 runs (96 to 104 atoms): 211 to 289 s each on 16 vCPUs (AMD EPYC).", "r²SCAN optical spectrum in VASP, 4 runs (96 to 104 atoms): 379 to 725 s each on 16 vCPUs (AMD EPYC, Intel Xeon)."]}